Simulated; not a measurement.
{"formula": "GaAl3O6", "space_group": "R-3", "property": "Seebeck coefficient against doping and temperature", "of": {"carriers": "holes"}, "method": {"name": "Boltzmann equation at a constant relaxation time, on HSE06's bands with spin–orbit coupling, as our own script fitted them to its levels and r²SCAN's", "program": "The DFT code and BoltzTraP2 26.3.1", "known_error": "In our only tests with gaps over 1 eV in r²SCAN, on three oxides and TiCoSb, whose gaps reach 2.2 eV, it fell short of all 14 measured coefficients, typically by a third. Our checks add no k-points between the lines that a note describes, so a value can occasionally be off by several times what they show, above all where many bands cross near an edge, as in a supercell."}, "notes": ["Each mass is that of one parabolic band with as many holes and the same conductivity or Seebeck coefficient.", "The values without an axis are for grains of all orientations side by side.", "While one sign of carrier conducts, the coefficient depends on how the relaxation time changes with energy, and not on its length. The second set of values has scattering in proportion to the density of states, which in doped crystals missed measurements by more, nearly always falling short, and sometimes had the wrong sign.", "Doping only moves the Fermi level in the static crystal's bands, which is crude at 10²¹ per cm³. Phonon drag and polarons are left out, and whether the crystal can be so doped or so heated isn't calculated.", "The remaining notes are on the crystal's structure and ground state.", "The gap in r²SCAN is typically 20 to 30% too narrow, by our tests."], "caution": "Some of these results are doubtful; see the notes after them.", "structure": {"cell": {"a": 4.816, "c": 26.233}, "sites": [["Ga", "6c", 0, 0, 0.0722], ["Al", "6c", 0, 0, 0.1751], ["Al", "6c", 0, 0, 0.3246], ["Al", "6c", 0, 0, 0.4272], ["O", "18f", 0.0011, 0.3114, 0.1259], ["O", "18f", 0.0115, 0.7051, 0.3746]], "relaxed_in": "r²SCAN", "starting_structure": "an ordered model of a disordered alloy, made by putting other elements into a structure from the Materials Project or the Crystallography Open Database and relaxing it with the learned potential PET-OMat"}, "values": {"net_doping_per_cm3": [1e+18, 1e+19, 1e+20, 1e+21], "seebeck_coefficient_microvolt_per_K": {"300 K": [766, 567, 370, 186], "600 K": [841, 642, 444, 248], "900 K": [873, 674, 476, 278]}, "seebeck_coefficient_with_scattering_by_density_of_states_microvolt_per_K": {"300 K": [711, 513, 318, 144], "600 K": [806, 608, 410, 218], "900 K": [849, 651, 453, 256]}, "seebeck_coefficient_by_axis_microvolt_per_K": {"a": {"300 K": [759, 561, 364, 180], "600 K": [833, 635, 437, 240], "900 K": [869, 671, 472, 274]}, "c": {"300 K": [778, 580, 383, 197], "600 K": [853, 654, 456, 259], "900 K": [878, 680, 481, 282]}}, "conductivity_over_relaxation_time_1e18_per_ohm_m_s": {"300 K": [0.0086, 0.086, 0.85, 7.8], "600 K": [0.0069, 0.069, 0.68, 6.6], "900 K": [0.0057, 0.057, 0.57, 5.5]}, "conductivity_over_relaxation_time_by_axis_1e18_per_ohm_m_s": {"a": {"300 K": [0.0085, 0.085, 0.84, 7.6], "600 K": [0.0064, 0.064, 0.64, 6.1], "900 K": [0.0052, 0.052, 0.52, 5.0]}, "c": {"300 K": [0.0087, 0.087, 0.87, 8.3], "600 K": [0.0078, 0.078, 0.77, 7.6], "900 K": [0.0067, 0.067, 0.67, 6.6]}}, "fermi_level_below_the_valence_band_top_eV": {"300 K": [-0.17, -0.11, -0.05, 0.02], "600 K": [-0.39, -0.28, -0.16, -0.03], "900 K": [-0.64, -0.46, -0.28, -0.1]}, "conductivity_mass_in_electron_masses": {"300 K": [3.3, 3.3, 3.3, 3.6], "600 K": [4.1, 4.1, 4.1, 4.3], "900 K": [4.9, 4.9, 5.0, 5.1]}, "seebeck_mass_in_electron_masses": {"300 K": [8.2, 8.2, 8.3, 8.5], "600 K": [7.4, 7.4, 7.3, 7.2], "900 K": [6.3, 6.3, 6.3, 6.1]}, "highest_power_factor_over_relaxation_time_1e10_W_per_m_K2_s": {"300 K": 27, "600 K": 41, "900 K": 43}, "doping_at_that_power_factor_per_cm3": {"300 K": 1e+21, "600 K": 1e+21, "900 K": 1e+21}, "seebeck_coefficient_at_that_power_factor_microvolt_per_K": {"300 K": 186, "600 K": 248, "900 K": 278}, "gap_of_these_bands_eV": 6.88}, "ground_state": {"method": "r²SCAN", "program": "dft", "energy_above_hull_meV_per_atom": 13, "magnetic_order": "none"}, "notes_on_the_results": {"notes": ["The bands are r²SCAN's, corrected by a fit to HSE06's own levels at 35 k-points. Near the edges the fit misses a point that is left out of it by about 2 meV, on average.", "The bands have a gap of 6.88 eV, against a gap of 5.83 eV in r²SCAN with spin–orbit coupling.", "Within 0.3 eV of their top, the valence bands have maxima at a point near k = (0.14, 0.11, 0.15) (6 valleys), at Γ (one valley, 0.06 eV lower), at Γ (one valley, 0.10 eV lower), at the zone-boundary point k = (0, 0, 1.5) (one valley, shared by 2 bands, 0.17 eV lower) and further off at other points. Here k is in the reciprocal axes of the conventional cell. Valleys with a barrier of under 15 meV between them count as one. Where two bands cross, the interpolation can make the crossing look like a valley.", "The sums count the calculated bands' states within 1.2 eV of the band edges, with BoltzTraP2's limit on the Fermi function's argument (fd._FD_XMAX) set to 60. For the second set, our script finds the mean squared velocity at each energy in bins of 0.005 meV, on up to eight randomly shifted k-meshes.", "BoltzTraP2 interpolated the bands from 562 k-points that symmetry leaves distinct, and misses further points near the edges by about 1 meV. The crystal's lattice planes lie up to 8.7 Å apart, so each k-point near a band edge was put on a line of 16 across the zone, at right angles to those planes. As a check, the sums were repeated with lines of half as many, and with a Fourier series that is smoother from one line to the next, each time with other random shifts. That changes the given tables of Seebeck coefficients and conductivities by 2% or less, with a coefficient's size taken as at least 86 μV/K and at most 500.", "The highest power factor is sought among the dopings of 10¹⁷ to 10²¹ per cm³ that give the coefficient the carriers' own sign, and leave the Fermi level within 0.5 eV of the gap. At 300, 600 and 900 K it is still rising at one of those limits."]}, "run_times": {"this_property": ["r²SCAN+SOC single point with band energies, 9 runs (20 atoms, 50 k-points): from 5 s (bands at 8 k-points) to 91 s (bands at 104 k-points) on 16 vCPUs, summing to 3.6 min.", "Gaussian-process model of a hybrid's correction to the bands, 3 runs: 1 to 2 s each on 4 vCPUs (AMD EPYC), summing to 5 s.", "HSE06+SOC single point with band energies, 2 runs (20 atoms, 25 k-points, light settings): 81 s (bands at 12 k-points) and 95 s (bands at 18 k-points) on 16 vCPUs (AMD EPYC).", "BoltzTraP2, band interpolation and Boltzmann transport, 3 runs (20 atoms, 13 bands): from 25 s to 34 s (both of those: 562 irreducible k-points) on 4 vCPUs (AMD EPYC), summing to 87 s.", "BoltzTraP2, band interpolation and search for valleys (20 atoms, 13 bands, 149 irreducible k-points): 5 s on 4 vCPUs (AMD EPYC).", "Together these used 1.9 vCPU-hours."]}}